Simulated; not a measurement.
{"formula": "Y3RhN", "space_group": "Cmcm", "property": "Bader charges", "method": {"name": "r²SCAN, with Bader's analysis of the density", "program": "our DFT code", "known_error": "In our tests on over 100 crystals, our DFT code's and VASP's mean charges of an element differed by 0.01 e in the median, and by about 0.3 e at most, in perchlorates, where our DFT code's match a calculation with all the electrons."}, "notes": ["Sites are numbered by element in the order of the structure's list, and are given only where an element's atoms differ by 0.05 e or more.", "A Bader charge is not an oxidation state: in a salt it's usually smaller, and in an alloy it also counts how the atoms share the space.", "Our own script averages the atoms' charges, and gives any maximum of the density on a bond between two like atoms of a non-metal or metalloid to those atoms."], "caution": "Some of these results are doubtful; see the notes after them.", "values": {"mean_charges_e": null}, "structure": {"cell": {"a": 3.591, "b": 12.388, "c": 9.166}, "sites": [["Y", "4c", 0, 0.0637, 0.25], ["Y", "8f", 0, 0.37, 0.0601], ["Rh", "4c", 0, 0.7402, 0.25], ["N", "4a", 0, 0, 0]], "relaxed_in": "r²SCAN", "starting_structure": "a calculated one from the Alexandria database"}, "ground_state": {"method": "r²SCAN", "program": "our DFT code", "energy_above_hull_meV_per_atom": 113, "magnetic_order": "ferromagnetic", "kind_of_order_is_decided_in_this_method": false}, "notes_on_the_results": {"notes": ["A run for this analysis departs from the ground state's: a moment differs by 0.29 μB. So one of the two isn't converged, or they are in different states. For that reason its figures, which follow, don't count as the crystal's values.", "Bader charges, in e, as each element's mean: Y +1.47, Rh −2.39 and N −2.01.", "Where an element's atoms differ, their charges by site are: Y1 +1.32 and Y2 +1.54.", "The atoms' regions have mean volumes, in Å³, of: Y 17.2, Rh 33.9 and N 16.6.", "The remaining notes are on the crystal's structure and ground state.", "The magnetic order is undecided, since a rougher run with opposed spins, which are slight within the atomic spheres, ended near or below parallel spins and wasn't followed up. DFT often gives a metal weak moments that the real one lacks, so this one's may not be real."]}, "run_times": {"this_property": ["Our DFT code, r²SCAN single point with Bader charges (10 atoms, 432 k-points, spin-polarised): 51 s on 16 vCPUs (AMD EPYC)."]}}